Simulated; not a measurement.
{"formula": "Cu2ZnMnTe4", "space_group": "I-42m", "property": "phonon spectrum", "method": {"name": "harmonic phonons by finite displacements in r²SCAN+rVV10", "program": "The DFT code for the forces and phonopy 4.13 for the interpolation, with our own scripts for the force constants and sums", "known_error": "In our tests on crystals that r²SCAN makes magnetic metals, the highest optical frequency at Γ, without any longitudinal shift, was typically 4% from the measured one and at worst 19% (12 crystals), but it gave a stable ferromagnet (hcp Co) a large imaginary mode in two programs."}, "notes": ["The force constants are from frozen waves at 4 distinct wavevectors, on a superlattice that is at least 11 Å across.", "The electrons are smeared by 0.15 eV, which weakens any anomaly that comes from the Fermi surface.", "The sums over the modes are given whether or not the crystal survives to each temperature, and leave out anharmonicity, thermal expansion, the electrons' part and the spins' part.", "The k-points can move a metal's low modes far: in our tests a denser mesh raised one by half in one metal, and made a large imaginary one real in another.", "An instability that the Fermi surface causes between the calculated wavevectors could be missed, as could a weak one to a uniform strain.", "The Debye temperature is that of a Debye spectrum with the same mean frequency, and can lie far from the usual one, which rests on the sound waves.", "The dispersion's lines are in the reciprocal axes of the conventional cell, and run from Γ up to the wave that doubles the primitive cell. A point with * is interpolated, which is least sure for the lowest branches, and can make a real mode imaginary.", "Wavevectors q are in the reciprocal axes of the conventional cell.", "The values leave out spin–orbit coupling.", "The remaining notes are on the crystal's structure and ground state.", "r²SCAN+rVV10 can give a metal moments that are too large, or that the real one lacks, and can choose the wrong order."], "values": {"has_imaginary_modes": false, "highest_frequency_cm-1": 218, "optical_frequencies_at_gamma_cm-1": [52, 52, 61, 61, 63, 63, 118, 131, 132, 161, 161, 161, 176, 178, 178, 180, 181, 181, 208, 208, 218], "frequencies_at_zone_boundary_cm-1": {"q = (1/2, 0, 1/2)": [31, 42, 43, 48, 53, 54, 66, 69, 90, 96, 118, 124, 159, 162, 171, 173, 176, 178, 181, 181, 183, 208, 208, 215], "q = (1/2, 1/2, 0)": [36, 38, 39, 40, 42, 42, 59, 64, 104, 109, 118, 120, 165, 167, 170, 173, 175, 176, 181, 183, 185, 204, 206, 218], "q = (0, 0, 1)": [38, 38, 44, 44, 53, 54, 56, 56, 84, 88, 127, 134, 162, 162, 169, 174, 176, 176, 178, 180, 180, 206, 206, 215]}, "dispersion_cm-1": {"(ζ, 0, 0)": {"ζ = 0": [0, 0, 0, 52, 52, 61, 61, 63, 63, 118, 131, 132, 161, 161, 161, 176, 178, 178, 180, 181, 181, 208, 208, 218], "ζ = 1/4*": [19, 23, 44, 50, 51, 58, 59, 65, 67, 115, 125, 129, 159, 161, 165, 175, 177, 180, 181, 181, 182, 208, 208, 217], "ζ = 1/2*": [37, 39, 41, 42, 58, 60, 64, 65, 85, 106, 111, 127, 159, 162, 171, 173, 176, 178, 180, 183, 183, 208, 208, 215], "ζ = 3/4*": [36, 39, 45, 47, 50, 54, 58, 61, 92, 96, 116, 129, 161, 163, 170, 173, 175, 178, 178, 181, 181, 207, 207, 215], "ζ = 1": [38, 38, 44, 44, 53, 54, 56, 56, 84, 88, 127, 134, 162, 162, 169, 174, 176, 176, 178, 180, 180, 206, 206, 215]}, "(ζ, ζ, 0)": {"ζ = 0": [0, 0, 0, 52, 52, 61, 61, 63, 63, 118, 131, 132, 161, 161, 161, 176, 178, 178, 180, 181, 181, 208, 208, 218], "ζ = 1/8*": [8, 15, 34, 51, 53, 56, 60, 65, 66, 117, 128, 130, 160, 162, 163, 175, 178, 180, 180, 181, 182, 208, 208, 218], "ζ = 1/4*": [18, 31, 47, 48, 52, 59, 60, 66, 68, 116, 121, 126, 160, 164, 166, 175, 176, 178, 182, 182, 183, 207, 207, 217], "ζ = 3/8*": [28, 41, 42, 46, 47, 48, 51, 68, 90, 118, 118, 119, 163, 166, 169, 174, 175, 177, 181, 183, 184, 205, 206, 218], "ζ = 1/2": [36, 38, 39, 40, 42, 42, 59, 64, 104, 109, 118, 120, 165, 167, 170, 173, 175, 176, 181, 183, 185, 204, 206, 218]}, "(0, 0, ζ)": {"ζ = 0": [0, 0, 0, 52, 52, 61, 61, 63, 63, 118, 131, 132, 161, 161, 161, 176, 178, 178, 180, 181, 181, 208, 208, 218], "ζ = 1/4*": [12, 12, 23, 52, 52, 60, 60, 61, 62, 119, 127, 132, 161, 161, 162, 175, 178, 178, 180, 181, 181, 207, 207, 218], "ζ = 1/2*": [22, 22, 45, 51, 51, 58, 58, 58, 58, 117, 123, 133, 162, 162, 165, 175, 177, 177, 179, 181, 181, 207, 207, 217], "ζ = 3/4*": [32, 32, 48, 48, 55, 55, 56, 56, 67, 103, 126, 134, 162, 162, 168, 174, 176, 176, 179, 180, 180, 207, 207, 215], "ζ = 1": [38, 38, 44, 44, 53, 54, 56, 56, 84, 88, 127, 134, 162, 162, 169, 174, 176, 176, 178, 180, 180, 206, 206, 215]}}, "density_of_states": {"bin_width_cm-1": 20, "percent_of_modes": [1, 7, 20, 7, 2, 9, 4, 1, 25, 12, 12]}, "mean_frequency_cm-1": 126, "mean_frequency_by_element_cm-1": {"Cu": 138, "Zn": 134, "Mn": 170, "Te": 106}, "debye_temperature_of_the_mean_frequency_K": 241, "widest_gap_cm-1": 25, "branch_groups": [{"branches": 12, "range_cm-1": [0, 134], "kinetic_energy_percent": {"Te": 69, "Cu": 16}}, {"branches": 9, "range_cm-1": [159, 185], "kinetic_energy_percent": {"Cu": 45, "Te": 32, "Zn": 22}}, {"branches": 2, "range_cm-1": [204, 208], "kinetic_energy_percent": {"Mn": 71, "Te": 28}}, {"branches": 1, "range_cm-1": [215, 218], "kinetic_energy_percent": {"Mn": 73, "Te": 26}}], "zero_point_energy_meV_per_atom": 23.3, "vibrational_free_energy_meV_per_atom": {"50 K": 22, "100 K": 15, "200 K": -12, "298 K": -51, "600 K": -213, "1000 K": -488}, "vibrational_entropy_J_per_K_mol_atoms": {"50 K": 8.0, "100 K": 18.3, "200 K": 32.9, "298 K": 42.3, "600 K": 59.4, "1000 K": 72.1}, "isochoric_heat_capacity_J_per_K_mol_atoms": {"50 K": 10.9, "100 K": 18.6, "200 K": 23.0, "298 K": 24.0, "600 K": 24.7, "1000 K": 24.9}, "isochoric_specific_heat_at_298_K_J_per_g_K": 0.254, "mean_on_site_force_constant_N_per_m": {"Cu": 82, "Zn": 81, "Mn": 108, "Te": 112}, "rms_displacement_along_one_axis_at_298_K_Å": {"Cu": 0.15, "Zn": 0.152, "Mn": 0.144, "Te": 0.138}, "rms_displacement_along_one_axis_at_0_K_Å": {"Cu": 0.053, "Zn": 0.053, "Mn": 0.052, "Te": 0.043}, "rms_displacement_by_axis_at_298_K_Å": {"Cu": {"c": 0.156, "perpendicular to c": 0.146}, "Zn": {"c": 0.151, "perpendicular to c": 0.153}, "Mn": {"c": 0.143, "perpendicular to c": 0.144}, "Te": {"c": 0.138, "perpendicular to c": 0.137}}}, "structure": {"cell": {"a": 5.974, "c": 11.982}, "sites": [["Cu", "4d", 0, 0.5, 0.25], ["Zn", "2a", 0, 0, 0], ["Mn", "2b", 0, 0, 0.5], ["Te", "8i", 0.2514, 0.2514, 0.3686]], "relaxed_in": "r²SCAN+rVV10", "starting_structure": "a calculated one from the Open Quantum Materials Database"}, "ground_state": {"method": "r²SCAN+rVV10", "program": "dft", "energy_above_hull_meV_per_atom": 76, "magnetic_order": "ferromagnetic"}, "notes_on_the_results": {"notes": ["The zone's boundary is listed only where a wave doubles the cell. The softest mode there has 64% of its kinetic energy on Te, 20% on Cu and 14% on Zn.", "The forces are those of its calculated ferromagnetic order at 0 K."]}, "run_times": {"this_property": ["r²SCAN+rVV10 single point, 35 runs (spin-polarised): from 20 s (8 atoms, 576 k-points) to 6.7 min (16 atoms, 288 k-points) on 16 vCPUs, summing to 89 min.", "phonopy, phonon spectrum and thermal properties from given force constants (8 atoms): 2 s on 4 vCPUs (AMD EPYC).", "phonopy, phonon density of states from given force constants (8 atoms): 2 s on 4 vCPUs (AMD EPYC).", "phonopy, phonon dispersion from given force constants (8 atoms): 2 s on 4 vCPUs (AMD EPYC).", "Together these used 24 vCPU-hours."]}}